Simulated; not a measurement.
{"material": "amorphous SiO₂/largely crystalline HfO₂ with an oxide layer of 75% Al and 25% W", "family": "dipole layers between amorphous silica and largely crystalline hafnia", "design": {"dopant": "W", "codopant": "Al", "share": 75}, "added_cations_1e14_per_cm2": {"Al": 5.44, "W": 1.81}, "method": "Learned potentials made this structure. NEP89 quenched the two films, and PET-MAD relaxed them, and then, with every mass set to 25 u, melted the middle of the stack at 5000 K, held it at 3200 K for 4.5 ps, cooled it to 1400 K in 9 ps and then to 100 K, and relaxed it. r²SCAN at 500 eV (PAW, Γ point, dipole correction) then relaxed it for up to 12 steps, towards 0.12 eV/Å. Atoms tagged 0 stayed where the potentials put them, and those tagged 2 moved as one body. The undoped stacks' and crystalline oxides' values were calculated beforehand in the DFT code, with the same PAW files. A threshold shift is the vacuum step of a blank, which is the same stack with a layer of HfO₂, less this stack's.", "check_against_measurements": "This method missed its check: for six elements, differences between mean shifts were 0.32 V off, where 0.25 was allowed and predicting no change gives 0.44. That supports a large change's direction, and not its size. The other quantities are unchecked. Measured with Al alone, in other stacks: +40 mV for each 10¹⁴/cm² (Suarez-Segovia et al., IEEE Electron Device Letters), and +0.12 V for 0.56 nm of its oxide (Zheng et al., IEEE Transactions on Electron Devices, 2022). No measured shift was compared for W.", "limits": "There is no silicon channel, gate metal or fixed charge, and the layer was put at the interface by hand. The potentials have no explicit long-range electrostatics. PET-MAD's energies favour large dipoles more than r²SCAN's do, so it probably exaggerates differences between layers. The slab's free faces can set its gap. The melt's height is fixed by an assumed volume for each oxide, which the added thickness mostly repeats.", "note": "This is one small glass. Its step scatters from glass to glass by 0.6 to 1.2 V, depending on the layer, so only the mean of many is a prediction. A state's shares are as the DFT code divides it among the atoms, and another division would give other shares.", "zero_of_the_shifts": "The blank only adds HfO₂ to HfO₂, which should shift nothing, yet its vacuum step lies 0.26 ± 0.05 V from that of the stack with no layer, for an unknown cause. So the zero of these shifts is unsure by about that much, and those from the blank were mostly more negative than the measured ones.", "threshold_shift_of_all_cells_V": {"mean": 0.065, "standard_error": 0.077, "cells": 125, "mean_from_the_stack_with_no_layer": 0.329}, "r2SCAN": {"vacuum_step_hafnia_less_silica_eV": -3.655, "slab_gap_eV": 0.723, "highest_filled_state_shares": {"Si": 0.05, "O": 0.95, "Hf": 0.0, "Al": 0.0, "W": 0.0}, "lowest_empty_state_shares": {"Si": 0.01, "O": 0.4, "Hf": 0.02, "Al": 0.01, "W": 0.56}, "threshold_shift_V": 2.495, "largest_force_left_eV_per_angstrom": 0.066, "dopants": {"Al": {"effective_coordination_number": 4.18, "oxygen_bond_angstrom": 1.793, "share_of_its_oxygens_on_Si": 0.55, "share_of_its_oxygens_on_Hf": 0.41}, "W": {"effective_coordination_number": 4.62, "oxygen_bond_angstrom": 1.843, "share_of_its_oxygens_on_Si": 0.11, "share_of_its_oxygens_on_Hf": 0.44}}, "Si_O_Si_bridges": 40, "oxygens_on_one_Si": 17, "O_O_bonds": 0}, "structure_from_the_learned_potentials": {"cell_angstrom": [10.5, 10.5, 29.0], "elements": "Si Si O O Si O Si O Si Si O O O O O O Si O O Si O O Si O O O O O Si O O O O Si O O Si Si O O Si O Si Si O O Si Si O O O O O O Si O O O O O O O Si O O Si O Si Si O O Si O O O O O O Hf O Hf O O O Hf O O O O O O O Hf O O Hf O O O Hf O Hf Hf Hf Hf O Hf O Hf Hf O Hf O O O O O Hf O O Hf Hf O O Hf Hf O O O O O O O O O Hf Hf O O O Hf O Hf Hf O Al O Al O O O O Al O O O W Al O W O Al Al O O O O", "tags": "01010000111000011101111001001111111001100001110001010110001110011110111022211112211121111122122211112122122121122121211221212111121112221121111211111111111111111111111", "positions_angstrom": [[4.026, 0.804, 6.047], [8.003, 7.685, 13.524], [7.85, 9.579, 5.201], [3.763, 2.822, 19.793], [6.425, 9.243, 5.959], [7.815, 1.216, 8.415], [9.622, 6.257, 5.877], [5.628, 2.714, 8.695], [4.643, 5.401, 10.948], [9.991, 2.01, 13.838], [1.105, 5.735, 11.877], [0.784, 2.546, 5.356], [5.471, 4.987, 5.408], [0.204, 5.222, 5.176], [9.85, 6.064, 7.495], [5.438, 6.257, 9.819], [6.87, 1.996, 9.487], [1.684, 10.271, 9.651], [6.724, 6.075, 7.469], [6.872, 6.286, 9.069], [10.158, 4.337, 9.485], [3.936, 4.137, 10.189], [5.563, 7.94, 15.06], [9.876, 7.841, 5.53], [8.093, 5.905, 5.367], [3.563, 9.224, 13.104], [2.8, 4.302, 5.296], [1.184, 4.244, 7.369], [8.751, 4.178, 10.324], [6.03, 1.139, 10.589], [1.506, 6.21, 9.225], [2.794, 2.192, 8.83], [6.116, 10.141, 12.744], [4.062, 3.296, 8.809], [7.631, 4.969, 9.537], [3.598, 0.368, 7.581], [8.024, 10.09, 8.325], [1.012, 6.795, 10.682], [9.004, 4.594, 11.863], [4.524, 2.376, 5.891], [1.084, 0.961, 5.66], [5.212, 10.276, 5.575], [9.383, 9.387, 5.771], [8.805, 8.369, 10.567], [8.034, 2.726, 10.352], [9.09, 2.87, 15.13], [1.238, 4.073, 5.757], [2.177, 0.593, 8.37], [4.113, 4.438, 7.548], [8.004, 8.084, 12.019], [6.049, 7.687, 5.56], [3.571, 6.406, 11.591], [2.629, 0.649, 5.179], [8.253, 9.755, 9.851], [5.597, 1.068, 12.118], [6.734, 9.429, 7.561], [9.28, 9.691, 7.376], [1.032, 0.646, 7.247], [6.321, 2.009, 13.243], [10.223, 5.418, 14.319], [1.811, 8.176, 11.234], [10.432, 10.447, 5.078], [4.257, 4.004, 5.991], [7.735, 7.534, 9.522], [0.416, 3.029, 13.078], [1.087, 9.687, 11.081], [9.981, 7.196, 10.374], [0.467, 5.274, 8.389], [3.0, 0.197, 13.049], [4.828, 7.106, 13.86], [10.048, 9.445, 11.257], [6.55, 6.152, 5.874], [5.537, 9.742, 23.11], [8.003, 8.322, 21.767], [2.988, 9.865, 23.223], [7.487, 6.158, 13.843], [7.606, 4.513, 17.12], [0.273, 0.954, 21.235], [0.968, 4.652, 19.052], [0.01, 9.893, 23.266], [9.839, 1.318, 22.913], [2.777, 4.847, 18.14], [0.298, 8.251, 21.238], [1.75, 7.409, 14.049], [9.606, 4.656, 22.78], [8.904, 1.042, 13.205], [8.477, 1.798, 17.822], [8.915, 6.535, 16.35], [1.635, 10.245, 19.477], [0.354, 4.727, 21.08], [3.099, 6.523, 23.151], [8.027, 4.47, 21.596], [10.235, 1.278, 19.229], [0.602, 2.982, 23.06], [8.472, 6.348, 23.241], [6.759, 9.927, 21.54], [3.983, 1.215, 12.287], [4.539, 3.793, 17.021], [5.409, 5.002, 21.061], [4.675, 4.436, 19.182], [5.567, 1.266, 21.304], [1.075, 8.443, 18.533], [4.242, 8.205, 22.661], [1.932, 2.978, 21.534], [7.906, 10.148, 17.932], [2.755, 8.232, 21.247], [1.644, 9.928, 21.617], [7.742, 5.957, 19.542], [4.294, 1.018, 22.914], [8.194, 3.928, 19.221], [9.758, 9.746, 18.535], [9.664, 7.997, 22.818], [0.412, 6.408, 23.122], [5.446, 8.178, 20.876], [2.832, 4.77, 21.306], [6.725, 8.501, 17.962], [5.82, 1.709, 23.922], [3.277, 1.036, 19.154], [4.721, 10.296, 19.02], [8.69, 2.928, 23.622], [6.968, 6.297, 21.724], [7.25, 6.571, 17.617], [8.078, 0.838, 22.192], [4.75, 9.089, 15.837], [4.362, 4.906, 22.815], [6.269, 3.008, 16.622], [8.376, 0.151, 15.937], [9.112, 2.558, 20.26], [5.27, 6.32, 18.545], [3.518, 2.982, 22.985], [1.121, 6.641, 19.442], [5.808, 1.156, 15.905], [7.396, 10.492, 19.727], [5.59, 6.734, 23.098], [2.772, 1.114, 21.392], [1.725, 6.432, 21.553], [8.403, 4.904, 15.203], [3.13, 0.924, 17.103], [6.05, 4.261, 23.602], [6.29, 3.293, 18.791], [7.243, 0.477, 14.114], [9.867, 4.344, 18.141], [4.813, 8.304, 18.897], [6.879, 2.775, 22.682], [5.997, 6.718, 16.035], [3.266, 7.575, 12.781], [0.614, 8.184, 16.555], [1.75, 1.352, 15.962], [2.954, 0.661, 14.682], [1.566, 5.787, 16.094], [6.461, 4.121, 14.947], [5.522, 4.852, 12.198], [0.034, 4.666, 12.626], [2.976, 8.244, 18.206], [0.305, 1.112, 14.944], [3.91, 4.948, 14.766], [0.372, 7.108, 15.09], [4.27, 0.252, 15.88], [0.5, 1.438, 17.313], [2.925, 4.589, 16.178], [7.017, 8.606, 14.51], [9.504, 1.499, 16.308], [5.608, 5.35, 13.829], [2.073, 3.116, 15.776], [1.573, 0.178, 12.294], [9.534, 7.956, 14.15], [1.306, 2.653, 19.54]]}, "structure_after_r2SCAN": {"cell_angstrom": [10.5, 10.5, 29.0], "elements": "Si Si O O Si O Si O Si Si O O O O O O Si O O Si O O Si O O O O O Si O O O O Si O O Si Si O O Si O Si Si O O Si Si O O O O O O Si O O O O O O O Si O O Si O Si Si O O Si O O O O O O Hf O Hf O O O Hf O O O O O O O Hf O O Hf O O O Hf O Hf Hf Hf Hf O Hf O Hf Hf O Hf O O O O O Hf O O Hf Hf O O Hf Hf O O O O O O O O O Hf Hf O O O Hf O Hf Hf O Al O Al O O O O Al O O O W Al O W O Al Al O O O O", "tags": "01010000111000011101111001001111111001100001110001010110001110011110111022211112211121111122122211112122122121122121211221212111121112221121111211111111111111111111111", "positions_angstrom": [[4.026, 0.804, 6.047], [8.191, 7.582, 13.413], [7.85, 9.579, 5.201], [4.075, 2.563, 19.633], [6.425, 9.243, 5.959], [7.815, 1.216, 8.415], [9.622, 6.257, 5.877], [5.628, 2.714, 8.695], [4.73, 5.348, 10.863], [10.231, 1.79, 13.636], [1.205, 5.665, 11.787], [0.784, 2.546, 5.356], [5.471, 4.987, 5.408], [0.204, 5.222, 5.176], [9.85, 6.064, 7.495], [5.481, 6.287, 9.782], [6.871, 1.992, 9.457], [1.771, 10.214, 9.638], [6.724, 6.075, 7.469], [6.925, 6.314, 9.045], [10.19, 4.34, 9.529], [3.947, 4.115, 10.157], [5.795, 7.777, 14.985], [9.876, 7.841, 5.53], [8.093, 5.905, 5.367], [3.732, 9.123, 12.99], [2.8, 4.302, 5.296], [1.184, 4.244, 7.369], [8.768, 4.154, 10.348], [6.089, 1.05, 10.532], [1.535, 6.22, 9.175], [2.78, 2.187, 8.838], [6.198, 10.026, 12.714], [4.056, 3.279, 8.777], [7.681, 5.035, 9.63], [3.598, 0.368, 7.581], [8.024, 10.09, 8.325], [1.06, 6.762, 10.638], [9.106, 4.431, 11.928], [4.524, 2.376, 5.891], [1.084, 0.961, 5.66], [5.212, 10.276, 5.575], [9.383, 9.387, 5.771], [8.875, 8.376, 10.499], [8.015, 2.731, 10.342], [9.27, 2.638, 14.925], [1.238, 4.073, 5.757], [2.177, 0.593, 8.37], [4.113, 4.438, 7.548], [8.087, 8.119, 11.963], [6.049, 7.687, 5.56], [3.665, 6.291, 11.589], [2.629, 0.649, 5.179], [8.304, 9.782, 9.854], [5.748, 0.971, 12.071], [6.734, 9.429, 7.561], [9.28, 9.691, 7.376], [1.032, 0.646, 7.247], [6.601, 1.874, 13.143], [10.495, 5.196, 14.17], [1.894, 8.108, 11.225], [10.432, 10.447, 5.078], [4.257, 4.004, 5.991], [7.81, 7.562, 9.45], [0.628, 2.83, 12.87], [1.186, 9.627, 11.043], [10.018, 7.149, 10.397], [0.467, 5.274, 8.389], [3.17, 0.092, 12.951], [5.024, 7.023, 13.774], [10.15, 9.413, 11.192], [6.55, 6.152, 5.874], [5.826, 9.462, 22.901], [8.292, 8.043, 21.558], [3.276, 9.585, 23.014], [7.673, 6.063, 13.682], [7.892, 4.241, 16.834], [0.59, 0.689, 21.05], [1.236, 4.391, 18.851], [0.299, 9.613, 23.057], [10.128, 1.039, 22.704], [3.067, 4.625, 17.994], [0.58, 7.974, 21.036], [1.944, 7.25, 13.982], [9.895, 4.376, 22.571], [9.157, 0.794, 13.036], [8.85, 1.566, 17.732], [9.192, 6.277, 16.116], [1.945, 9.982, 19.288], [0.649, 4.46, 20.888], [3.388, 6.243, 22.942], [8.316, 4.191, 21.387], [10.549, 1.014, 19.047], [0.891, 2.702, 22.85], [8.761, 6.068, 23.032], [7.048, 9.647, 21.331], [4.141, 1.172, 12.276], [4.772, 3.601, 16.793], [5.706, 4.7, 20.864], [4.968, 4.16, 18.955], [5.856, 0.986, 21.095], [1.368, 8.172, 18.369], [4.531, 7.925, 22.452], [2.221, 2.698, 21.325], [8.229, 9.887, 17.76], [3.044, 7.952, 21.038], [1.932, 9.648, 21.408], [8.055, 5.631, 19.326], [4.583, 0.739, 22.705], [8.482, 3.576, 18.977], [10.058, 9.487, 18.41], [9.953, 7.718, 22.609], [0.701, 6.128, 22.913], [5.721, 7.904, 20.654], [3.121, 4.49, 21.097], [7.111, 8.211, 17.797], [6.108, 1.429, 23.712], [3.601, 0.773, 18.996], [5.018, 10.007, 18.871], [8.978, 2.648, 23.413], [7.257, 6.017, 21.514], [7.564, 6.274, 17.422], [8.367, 0.558, 21.983], [4.999, 8.886, 15.855], [4.65, 4.626, 22.606], [6.472, 2.848, 16.302], [8.637, -0.017, 15.805], [9.444, 2.313, 20.128], [5.589, 6.044, 18.397], [3.807, 2.703, 22.775], [1.38, 6.367, 19.257], [6.058, 0.947, 15.711], [7.667, 10.251, 19.538], [5.879, 6.455, 22.888], [3.061, 0.834, 21.183], [2.014, 6.152, 21.343], [8.616, 4.685, 14.887], [3.426, 0.758, 16.975], [6.339, 3.981, 23.392], [6.56, 3.021, 18.503], [7.488, 0.304, 13.967], [10.149, 4.056, 17.936], [5.134, 8.037, 18.621], [7.168, 2.496, 22.473], [6.227, 6.525, 15.922], [3.346, 7.502, 12.686], [0.802, 7.964, 16.44], [2.019, 1.178, 15.823], [3.183, 0.477, 14.597], [1.729, 5.582, 16.038], [6.627, 4.016, 14.704], [5.681, 4.765, 12.044], [0.242, 4.465, 12.442], [3.261, 7.941, 18.032], [0.563, 0.973, 14.789], [4.082, 4.84, 14.605], [0.535, 6.885, 14.969], [4.525, 0.056, 15.739], [0.791, 1.181, 17.144], [3.135, 4.43, 16.021], [7.239, 8.478, 14.463], [9.783, 1.316, 16.142], [5.766, 5.282, 13.658], [2.298, 2.942, 15.63], [1.712, 0.094, 12.267], [9.746, 7.776, 13.998], [1.618, 2.402, 19.343]]}, "run_times": ["melt and quench of 2 cells with the learned potential PET-MAD, 64 runs (167 atoms): 2,477 to 5,431 s each on 4 vCPUs (AMD EPYC, Intel Xeon).", "r²SCAN relaxation, 128 runs (167 atoms): 90 to 1,024 s each on 16 vCPUs (AMD EPYC, Intel Xeon).", "HSE06 single point, 4 runs (167 atoms): 403 to 511 s each on 16 vCPUs (AMD EPYC)."]}